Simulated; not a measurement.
{"formula": "K6MnTe4", "space_group": "P6_3mc", "property": "relaxed structure and formation energy", "method": {"name": "r²SCAN+rVV10", "program": "dft", "known_error": "On compounds with a large volume per atom in our tests, it missed measured formation enthalpies by 0.06 eV per atom and volumes by 1.7% on average. Its competing phases and elements may have used one too. Put on one zero, their energies agreed within 0.13 meV per atom in nine of ten, but about one magnetic run in fifty ended in another state."}, "notes": ["A learned potential took the relaxation's first steps, and DFT finished it. No distortion of lower symmetry was looked for, except any that an order of spins or orbitals brings, so the crystal may be unstable against one.", "The values with spin–orbit coupling rest on a further run, with no atom moved and the spins started along c. All the others leave it out.", "The hull is built from a list of measured and predicted phases of these elements, in the same method. Most of those were relaxed by a learned potential and then loosely by DFT, which in a few left the potential's cell as it was.", "In our tests the cohesive energies of 22 transition metals missed by 0.4 eV per atom on average, and a compound carries its elements' errors in proportion.", "A label such as K1 counts that element's sites, in the structure's order.", "The formation energy is relative to bcc K, antiferromagnetic δ-Mn (lower in r²SCAN+rVV10 than its usual form) and trigonal Te.", "Our list of phases has no other structure of this formula, so none was compared.", "Without a U, the gap in r²SCAN+rVV10 of a compound with moments on an open d shell can be several times too narrow.", "r²SCAN+rVV10 can choose the wrong magnetic order, or give one to a crystal that really has none."], "structure": {"cell": {"a": 10.932, "c": 8.241}, "sites": [["K", "6c", 0.1481, 0.8519, 0], ["K", "6c", 0.4767, 0.5233, 0.3123], ["Mn", "2b", "1/3", "2/3", 0.6938], ["Te", "2b", "1/3", "2/3", 0.0299], ["Te", "6c", 0.194, 0.806, 0.5916]], "relaxed_in": "r²SCAN+rVV10", "before_relaxation": {"source": "a measured one from the Crystallography Open Database", "space_group": "P6_3mc", "cell": {"a": 10.911, "c": 8.387}, "sites": [["K", "6c", 0.1451, 0.8549, 0], ["K", "6c", 0.4749, 0.5251, 0.3186], ["Mn", "2b", "1/3", "2/3", 0.7037], ["Te", "2b", "1/3", "2/3", 0.0342], ["Te", "6c", 0.1934, 0.8066, 0.5995]]}}, "values": {"formation_energy_eV_per_atom": -1.159, "energy_above_hull_meV_per_atom": 0, "cohesive_energy_eV_per_atom": 2.89, "band_gap_eV": 1.99, "gap_is_direct": true, "least_direct_gap_eV": 1.99, "density_g_per_cm3": 3.11, "volume_Å3_per_atom": 38.77, "magnetic_order": "antiferromagnetic", "kind_of_order_is_decided_in_this_method": true, "net_moment_μB_per_formula_unit": 0.0, "formation_energy_with_spin_orbit_eV_per_atom": -1.153, "band_gap_with_spin_orbit_eV": 1.9, "dimensions_of_bonding": 3, "is_polar": true, "nearest_neighbours_Å": {"Mn–Te": 2.77, "K–Te": 3.41}, "neighbours": {"K1": "4 Te (2 at 3.41, 1 at 3.48 and 1 at 3.52 Å) [KTe₄, with angles of 80, 106, 107 and 138°]", "K2": "6 Te at 3.53 to 4.02 Å, 1 Mn at 3.73 Å and 2 K at 3.88 Å [KTe₆ octahedron, uneven bonds, angles 71 to 99°]", "Mn": "4 Te at 2.77 Å [MnTe₄ tetrahedron]", "Te1": "1 Mn at 2.77 Å and 9 K (3 at 3.52, 3 at 3.58 and 3 at 4.02 Å)", "Te2": "1 Mn at 2.77 Å and 7 K at 3.41 to 3.70 Å"}, "lowest_mixture_of_other_formulas": [{"formula": "K2Te", "space_group": "Fm-3m", "share_of_atoms": 0.545, "formation_energy_eV_per_atom": -1.205, "structure_is_from": "the Materials Project"}, {"formula": "K2MnTe2", "space_group": "Ibam", "share_of_atoms": 0.455, "formation_energy_eV_per_atom": -1.073, "structure_is_from": "the Materials Project"}], "energy_above_that_mixture_meV_per_atom": -14}, "measured": ["Measured at an unlisted temperature: a = 10.911 Å and c = 8.387 Å (Bronger and Balk-Hardtdegen, Zeitschrift für anorganische und allgemeine Chemie 574, 89, 1989; COD 1539890). The relaxed volume is 1.4% smaller. In the measured cell, the relaxed fractional coordinates put every atom within 0.08 Å of its measured place.", "Measured: volume 39.30 Å³/atom (diffraction)."], "notes_on_the_results": {"notes": ["The relaxed crystal is itself among the listed phases, one from the Materials Project, and the Materials Project or the COD lists a sample in its space group.", "The spins lie 7.5 Å or more apart and hardly couple, so they would be paramagnetic at all but the lowest temperatures.", "The band gap is direct, at Γ."]}, "run_times": {"relaxation_and_ground_state": ["r²SCAN+rVV10 single point, 8 runs (spin-polarised): from 16 s (22 atoms, 48 k-points, light settings) to 60 s (44 atoms, 32 k-points, light settings) on 16 vCPUs (AMD EPYC), summing to 4.2 min.", "r²SCAN+rVV10 relaxation, 3 runs (22 atoms, spin-polarised): from 38 s to 53 s (both of those: 80 k-points, 2 steps) on 16 vCPUs (AMD EPYC), summing to 2.4 min.", "r²SCAN+rVV10 single point with band energies, 3 runs (22 atoms, spin-polarised): from 25 s (12 k-points, bands at 11 k-points) to 78 s (80 k-points, bands at 19 k-points) on 16 vCPUs (AMD EPYC), summing to 3.0 min.", "r²SCAN+rVV10+SOC single point with band energies (22 atoms, 12 k-points, bands at 11 k-points): 4.8 min on 16 vCPUs (AMD EPYC).", "Together these used 3.8 vCPU-hours."]}}